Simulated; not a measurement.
{"formula": "C12H12AgN3O5", "space_group": "P-1", "property": "refractive index and optical absorption", "method": {"name": "r²SCAN+rVV10 by independent particles, moved to HSE06's gap, without excitons, local fields, phonons or spin–orbit coupling", "program": "dft", "known_error": "In our tests on 54 crystals with direct gaps over 1.2 eV, it missed the refractive index measured below the gap by 3% on average, while Abbe numbers were about a quarter too high, and absorption near the edge was often only half the measured."}, "notes": ["Local fields would lower the index and the absorption most for light polarised perpendicular to its layers. In our tests on four layered semiconductors, that index less the one within the layers was 0.2 to 0.6 too high, so a large birefringence may be half the real one, and a small one many times too small or of the wrong sign.", "The onsets share the error of HSE06's gap. In our tests on 80 compounds of Cu or Ag, HSE06 missed the measured gap by 0.35 eV on average, and was usually too narrow.", "Coordinates of k are in the reciprocal axes of the conventional cell.", "The remaining notes are on the crystal's structure and ground state.", "r²SCAN+rVV10 puts Cu's and Ag's filled d levels too high, so such a compound's gap is typically 0.6 to 1.1 eV too narrow, and can close."], "caution": "The crystal's structure or ground state is in some doubt; see the notes after the results.", "values": {"refractive_index_at_long_wavelengths": 1.79, "electronic_permittivity": 3.22, "refractive_index_at_589_nm": 1.85, "refractive_index_at_589_nm_by_polarisation": {"at 34° from b": 1.7, "at 38° from a": 1.82, "at 12° from c": 2.02}, "birefringence_at_long_wavelengths": 0.264, "birefringence_at_589_nm": 0.314, "abbe_number": 18, "onset_of_direct_absorption_at_1_per_μm_eV": 3.46, "onset_above_band_gap_eV": 0.03, "onset_of_direct_absorption_at_10_per_μm_eV": 3.61, "direct_absorption_at_589_nm_per_μm": 0, "efficiency_of_an_ideal_solar_cell_0.5_μm_thick_by_direct_absorption_percent": 1.4}, "structure": {"cell": {"a": 6.6, "b": 8.519, "c": 11.607, "alpha": 74.53, "beta": 87.52, "gamma": 74.9}, "sites": [["Ag", "2i", 0.2003, 0.0258, 0.3654], ["C", "2i", -0.0135, -0.0091, 0.1218], ["C", "2i", 0.0488, 0.633, 0.531], ["C", "2i", 0.0771, 0.4585, 0.3954], ["C", "2i", 0.1252, 0.5921, 0.4271], ["C", "2i", 0.1513, 0.4188, 0.2836], ["C", "2i", 0.1906, 0.936, 0.9522], ["C", "2i", 0.1789, 0.9266, 0.0744], ["C", "2i", 0.2077, 0.3158, 0.1255], ["C", "2i", 0.3066, 0.4645, 0.106], ["C", "2i", 0.3127, 0.3292, 0.7995], ["C", "2i", 0.3672, 0.8478, 0.1513], ["C", "2i", 0.394, 0.243, 0.6999], ["O", "2i", 0.179, 0.9843, 0.574], ["O", "2i", 0.2441, 0.5292, 0.2096], ["O", "2i", 0.3748, 0.8251, 0.7289], ["O", "2i", 0.4724, 0.8084, 0.5503], ["O", "2i", 0.4712, 0.2474, 0.8952], ["N", "2i", 0.1266, 0.2957, 0.2467], ["N", "2i", 0.3456, 0.8702, 0.6189], ["N", "2i", 0.3934, 0.8588, 0.2574], ["H", "2i", -0.0273, -0.0161, 0.2164], ["H", "2i", 0.0861, 0.7367, 0.5552], ["H", "2i", 0.0782, 0.339, 0.0621], ["H", "2i", 0.2218, 0.6642, 0.3703], ["H", "2i", 0.2482, 0.5674, 0.0267], ["H", "2i", 0.1634, 0.3084, 0.835], ["H", "2i", 0.3382, 0.887, 0.914], ["H", "2i", 0.3051, 0.4638, 0.7745], ["H", "2i", 0.3005, 0.1607, 0.686], ["H", "2i", 0.3218, 0.2006, 0.1192], ["H", "2i", 0.4018, 0.3325, 0.6139], ["H", "2i", 0.4772, 0.4257, 0.1076]], "relaxed_in": "r²SCAN+rVV10", "starting_structure": "a measured one from the Crystallography Open Database"}, "ground_state": {"method": "r²SCAN+rVV10", "program": "dft", "energy_above_hull_meV_per_atom": 376, "magnetic_order": "none"}, "notes_on_the_results": {"notes": ["Every transition is moved up by 1.19 eV, which makes the least direct gap 3.46 eV, as in HSE06. The band gap in HSE06 is 3.43 eV, and without phonons nothing is absorbed between the two.", "The transition across r²SCAN+rVV10's least direct gap, at the zone-boundary point k = (0, 0.5, 0.5), is forbidden or nearly so: its Kane energy 2|p|²/m is under 0.01 eV. The first transition at that point whose mean Kane energy is 1 eV or more lies 1.82 eV higher.", "Some polarisation reaches 1 per μm at 3.46 eV, and at 3.66 eV all of them do, a spread of 0.20 eV. The first polarisation lies at 31° from c and the last at 42° from a, 84° apart.", "Up to 10 eV, the mean ε₂, smoothed by 0.1 eV, has peaks of 0.83 at 3.6 eV, 2.8 at 4.5 eV, 3.2 at 5.4 eV and 3.7 at 6.7 eV.", "The remaining notes are on the crystal's structure and ground state.", "The crystal's relaxation moved far from the starting structure.", "Its volume ends 6% smaller and its cell's a ends 7% shorter than in the measured structure from which it began. The calculation leaves out thermal and zero-point expansion."]}, "run_times": {"this_property": ["HSE06 single point with band energies (66 atoms, 18 k-points, bands at 6 k-points): 44 s on 32 vCPUs (AMD EPYC).", "r²SCAN+rVV10 single point with independent-particle optics (66 atoms, 36 k-points, 18-point k-mesh for the optics, 276 bands, k·p interpolation between the k-points): 47 s on 16 vCPUs (AMD EPYC).", "r²SCAN+rVV10 single point with independent-particle optics (66 atoms, 36 k-points, 1 k-point for the optics, 84 empty bands): 45 s on 16 vCPUs (AMD EPYC).", "Together these used 48 vCPU-minutes."]}}